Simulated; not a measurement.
{"formula": "TaVGe4", "space_group": "C2/m", "property": "orbital make-up of the electronic states", "method": {"name": "r²SCAN, with Löwdin's projections of the states", "program": "our DFT code", "known_error": "In our tests on 61 crystals, our DFT code and VASP agreed within 0.05 eV on a centre and 1 point on a share nine times in ten, but another choice of orbitals often changes a share by 10 to 60% of itself, and typically moves a centre by 0.1 eV, or by 0.3 for an early metal's d and 0.7 for a metal's p."}, "notes": ["Our DFT code projects the states on free atoms' orbitals, made orthogonal by Löwdin's method, and our own script averages over energy, so counts and shares are approximate.", "A shell's centre is the mean energy of the middle 80% of its filled states, over all its element's atoms, and its marks are the means around their 10% and 90% points. Its count includes its share of the bonds, so a formally empty shell has one too.", "Energies are from the Fermi level, and states are counted down to −17 eV. A shell may have gaps between its marks, so its centre is a mean and needn't be a level. Weight in a distant band can pull a mark far out, and the centre too.", "Densities of states are of both spins, and are converged to about 5%, except beside narrow peaks and in dips. Those at the Fermi level are averaged over about 0.1 eV, so beside a steep edge they take in its tail.", "The rest of the states lies in shells that aren't named, such as most elements' outer s, or in no orbital, as between the atoms. Most metals' empty p shells aren't projected on, so their neighbours' counts and shares take in part of that weight.", "These states are calculated without spin–orbit coupling, which would split Ta 5d."], "values": {"filled_shells": {"Ta 5d": {"electrons_per_atom": 4.2, "centre_eV": -2.36, "lower_mark_eV": -7.5, "upper_mark_eV": -0.6}, "V 3d": {"electrons_per_atom": 4.1, "centre_eV": -1.38, "lower_mark_eV": -4.8, "upper_mark_eV": -0.4}, "Ge 4s": {"electrons_per_atom": 1.4, "centre_eV": -8.31, "lower_mark_eV": -11.9, "upper_mark_eV": -2.6}, "Ge 4p": {"electrons_per_atom": 2.7, "centre_eV": -3.75, "lower_mark_eV": -9.5, "upper_mark_eV": -1.0}}, "states_at_the_fermi_level_per_eV_per_atom": 0.33, "mean_states_per_eV_per_atom_in_ranges_from_the_fermi_level": {"−1.5 to 0 eV": 0.85, "−0.3 to 0 eV": 0.36, "0 to 0.3 eV": 0.31, "0 to 1.5 eV": 0.35}, "shares_at_the_fermi_level_percent": {"V 3d": 45, "Ta 5d": 26, "Ge 4p": 23, "Ge 4s": 4, "the rest": 2}, "states_at_the_fermi_level_per_eV_per_atom_of_its_element": {"Ta 5d": 0.52, "V 3d": 0.88, "Ge 4s": 0.018, "Ge 4p": 0.11}}, "structure": {"cell": {"a": 8.973, "b": 3.321, "c": 6.643, "beta": 111.7}, "sites": [["Ta", "2a", 0, 0, 0], ["V", "2c", 0, 0, 0.5], ["Ge", "4i", 0.3377, 0, 0.1781], ["Ge", "4i", 0.3387, 0, 0.6603]], "relaxed_in": "r²SCAN", "starting_structure": "a calculated one from the Alexandria database"}, "ground_state": {"method": "r²SCAN", "program": "our DFT code", "energy_above_hull_meV_per_atom": 137, "magnetic_order": "none"}, "notes_on_the_results": {"notes": ["Within 1.5 eV of the Fermi level the density of states, per eV and atom and averaged over about 0.1 eV, is highest (1.44) at −1.05 eV. It stays above half of that from −1.73 to −0.68 eV, which reaches beyond those 1.5 eV. Within 1.5 eV of the Fermi level it is lowest (0.30) at +0.20 eV."]}, "run_times": {"this_property": ["Our DFT code, r²SCAN single point with density of states (6 atoms, 864 k-points, 4,851-point k-mesh for the density of states): 20 s on 16 vCPUs (AMD EPYC)."]}}